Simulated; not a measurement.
{"formula": "La2BiO2", "space_group": "I4/mmm", "property": "thermal expansion", "method": {"name": "harmonic phonons by finite displacements in r²SCAN", "program": "Our DFT code for the forces and phonopy 4.13 for the interpolation, with our own scripts for the force constants and sums", "known_error": "In our tests of r²SCAN, 11 of 136 crystals with a measured structure had an imaginary mode, and in 7 crystals whose lowest mode was at 20i to 73i cm⁻¹, VASP's lay within 9 cm⁻¹ of it."}, "notes": ["The electrons are smeared by 0.15 eV, which weakens any anomaly that comes from the Fermi surface.", "In a metal an imaginary mode can depend on the functional: in our test on a compound without moments, one of about 70i cm⁻¹ in r²SCAN was a real 75 in PBEsol.", "The k-points can move a metal's low modes far: in our tests a denser mesh raised one by half in one metal, and made a large imaginary one real in another.", "Wavevectors q are in the reciprocal axes of the conventional cell.", "The vibrations are calculated without spin–orbit coupling, which can shift them with such heavy atoms."], "caution": "Some of these results are doubtful; see the notes after them.", "structure": {"cell": {"a": 4.077, "c": 14.239}, "sites": [["La", "4e", 0, 0, 0.3353], ["Bi", "2a", 0, 0, 0], ["O", "4d", 0, 0.5, 0.25]], "relaxed_in": "r²SCAN", "starting_structure": "a calculated one from the Materials Project"}, "values": {"mean_linear_expansion_at_300_K_1e-6_per_K": null}, "ground_state": {"method": "r²SCAN", "program": "our DFT code", "energy_above_hull_meV_per_atom": 0, "magnetic_order": "none"}, "notes_on_the_results": {"notes": ["No expansion was calculated, since the quasi-harmonic approximation needs every phonon to be real.", "The imaginary modes weren't calculated again with more k-points, although too few can make one where the bands are steep.", "There are imaginary modes at 3 of the 10 wavevectors that were calculated. The lowest calculated mode is 29i cm⁻¹ at q = (1/4, 1/4, 0). It has 97% of its kinetic energy on Bi, and moves the atoms mostly perpendicular to c. Bi moves furthest. So the crystal, as calculated, would distort at 0 K, unless zero-point motion prevents it. Heat can make such a structure stable, which harmonic phonons can't show."]}, "run_times": {"this_property": ["Our DFT code, r²SCAN single point (5 atoms, 1,024 k-points): 19 s on 4 vCPUs (AMD EPYC).", "Our DFT code, r²SCAN single point, 35 runs: from 19 s (5 atoms, 1,024 k-points) to 1.8 min (20 atoms, 256 k-points) on 16 vCPUs (AMD EPYC), summing to 37 min.", "phonopy, phonon spectrum and thermal properties from given force constants (5 atoms): 2 s on 4 vCPUs (AMD EPYC).", "phonopy, phonon density of states from given force constants (5 atoms): 1 s on 4 vCPUs (AMD EPYC).", "Together these used 9.9 vCPU-hours."]}}